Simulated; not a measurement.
{"formula": "Sr3NiAg", "space_group": "C2/m", "property": "electric field gradients and quadrupole couplings", "method": {"name": "r²SCAN", "program": "our DFT code", "known_error": "These runs use our DFT code's usual PAW data, as the ground state did."}, "notes": ["The gradients are for atoms at rest. Vzz is the tensor's principal value of largest size. A coupling is the size of eQVzz/h, for the isotope's tabulated quadrupole moment Q (Stone, IAEA, INDC(NDS)-0833, 2021). A site's number counts its element's sites in the structure's order.", "The gradients are those of the magnetic state, whose order, uneven filling of the orbitals or slight distortion can give a site a gradient or an asymmetry that the structure's symmetry forbids. Where it makes a site's atoms differ, the largest is given. An NQR line leaves out the hyperfine field of that order, which would split it."], "caution": "Some of these results are doubtful; see the notes after them.", "values": {"sites": {"Sr1": {"Vzz_1e21_V_per_m2": 2.21, "asymmetry": 0.43, "isotope": "87Sr", "quadrupole_coupling_size_MHz": 16.3, "highest_NQR_line_MHz": 2.67}, "Sr2": {"Vzz_1e21_V_per_m2": -2.98, "asymmetry": 0.47, "isotope": "87Sr", "quadrupole_coupling_size_MHz": 22.0, "highest_NQR_line_MHz": 3.6}, "Sr3": {"Vzz_1e21_V_per_m2": -3.25, "asymmetry": 0.23, "isotope": "87Sr", "quadrupole_coupling_size_MHz": 24.0, "highest_NQR_line_MHz": 3.98}, "Ni": {"Vzz_1e21_V_per_m2": -2.48, "asymmetry": 0.15, "Vzz_axis": "at 85° to its shortest bond (to Ni)", "isotope": "61Ni", "quadrupole_coupling_size_MHz": 9.7, "highest_NQR_line_MHz": 4.87}, "Ag": {"Vzz_1e21_V_per_m2": -3.86, "asymmetry": 0.02}}}, "structure": {"cell": {"a": 18.255, "b": 4.177, "c": 9.503, "beta": 100.22}, "sites": [["Sr", "4i", 0.0624, 0, 0.3357], ["Sr", "4i", 0.2227, 0, 0.7086], ["Sr", "4i", 0.394, 0, 0.0419], ["Ni", "4i", 0.2352, 0, 0.0307], ["Ag", "4i", 0.4297, 0, 0.3986]], "relaxed_in": "r²SCAN", "starting_structure": "a calculated one from the Alexandria database"}, "ground_state": {"method": "r²SCAN", "program": "our DFT code", "energy_above_hull_meV_per_atom": null, "magnetic_order": "ferromagnetic", "kind_of_order_is_decided_in_this_method": false}, "notes_on_the_results": {"notes": ["The gradient at Ni is less sure than the known error says. In our repeats of gradients over 0.3 × 10²¹ V/m² that passed our other checks, our DFT code's and VASP's sizes differed by over a quarter at 17 of 48 sites of Ni, against 4% of the sites of most other elements.", "At Sr1, Sr2, Sr3 and Ag, a coarser mesh of k-points may change the gradient by up to a quarter, or by 0.04 × 10²¹ V/m² where it is small.", "The remaining notes are on the crystal's structure and ground state.", "The crystal's relaxation moved far from the starting structure.", "The magnetic order is undecided, since the lowest states are too close to rank with confidence. DFT often gives a metal weak moments that the real one lacks, so this one's may not be real.", "We don't give the energy above the hull, which is in doubt."]}, "run_times": {"this_property": ["Our DFT code, r²SCAN single point with electric field gradients (10 atoms, 1,280 k-points, spin-polarised): 5.7 min on 16 vCPUs (Intel Xeon).", "Our DFT code, r²SCAN single point with electric field gradients on a coarser k-mesh as a check (10 atoms, 576 k-points, spin-polarised): 2.1 min on 16 vCPUs (Intel Xeon).", "Together these used 2.1 vCPU-hours."]}}